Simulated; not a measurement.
{"formula": "K2Th2PuTe6", "space_group": "C2/m", "property": "electric field gradients and quadrupole couplings", "method": {"name": "r²SCAN+rVV10", "program": "dft", "known_error": "In our tests on 74 crystals, none a known magnet or with a U, 83 quadrupole couplings lay typically 10% from the measured ones, but small ones can be far off, and in four salts with nearly degenerate d orbitals Fe's Mössbauer splittings were mostly 1.6 to 3 times too large."}, "notes": ["The gradients are for atoms at rest. Vzz is the tensor's principal value of largest size. A coupling is the size of eQVzz/h, for the isotope's tabulated quadrupole moment Q (Stone, IAEA, INDC(NDS)-0833, 2021). A site's number counts its element's sites in the structure's order.", "Spin–orbit coupling is left out, which can move the gradients at and beside Th, Pu and Te. In our tests it moved some heavy elements' by next to nothing, and Bi's in Bi₂Se₃ by over half.", "We haven't compared a gradient at Th with measurement, so the known error doesn't cover it.", "The gradients are those of the magnetic state, whose order, uneven filling of the orbitals or slight distortion can give a site a gradient or an asymmetry that the structure's symmetry forbids. Where it makes a site's atoms differ, the largest is given. An NQR line leaves out the hyperfine field of that order, which would split it.", "The remaining notes are on the crystal's structure and ground state.", "A partly filled 5f shell has several states in r²SCAN, and a calculation can end in one that is up to 0.1 eV per atom above the lowest, with another gap and another ranking of the magnetic orders. In our tests, r²SCAN's volumes for metals with moments on plutonium ran from 6% too small to 10% too large.", "The ground state's moments on plutonium are the spins alone, without the orbital moments that spin–orbit coupling brings. The real moments on plutonium, and their order, may be quite different, and in many such metals they vanish.", "DFT can miss strong correlation in the 5f bands of plutonium, so the real states at the Fermi level may be quite different.", "r²SCAN+rVV10 can give a metal moments that are too large, or that the real one lacks, and can choose the wrong order."], "caution": "Some of these results are doubtful; see the notes after them.", "values": {"sites": {"K": {"Vzz_1e21_V_per_m2": -0.67, "asymmetry": 0.07, "Vzz_axis": "at 47° to its shortest bond (to Te)", "isotope": "39K", "quadrupole_coupling_size_MHz": 0.973, "highest_NQR_line_MHz": 0.487}, "Th": {"Vzz_1e21_V_per_m2": 1.75, "asymmetry": 0.25, "isotope": "229Th", "quadrupole_coupling_size_MHz": 131, "highest_NQR_line_MHz": 39.0}, "Pu": {"Vzz_1e21_V_per_m2": null}, "Te1": {"Vzz_1e21_V_per_m2": -0.81, "asymmetry": 0.54}, "Te2": {"Vzz_1e21_V_per_m2": -1.01, "asymmetry": 0.26}}}, "structure": {"cell": {"a": 7.85, "b": 13.609, "c": 8.572, "beta": 107.51}, "sites": [["K", "4g", 0, 0.1643, 0], ["Th", "4h", 0, 0.3327, 0.5], ["Pu", "2c", 0, 0, 0.5], ["Te", "4i", 0.2705, 0, 0.2824], ["Te", "8j", 0.2424, 0.1684, 0.718]], "relaxed_in": "r²SCAN+rVV10", "starting_structure": "a calculated one from the Alexandria database"}, "ground_state": {"method": "r²SCAN+rVV10", "program": "dft", "energy_above_hull_meV_per_atom": 44, "magnetic_order": "ferromagnetic", "kind_of_order_is_decided_in_this_method": false}, "notes_on_the_results": {"notes": ["In 10²¹ V/m², Vzz comes out as +9.72 (asymmetry 0.19) at Pu. That isn't given as a value, since the f shell may be partly filled, and this calculation can't be relied on for which of its orbitals are filled.", "At Th, Te1 and Te2, a coarser mesh of k-points may change the gradient by up to a quarter, or by 0.04 × 10²¹ V/m² where it is small.", "The remaining notes are on the crystal's structure and ground state.", "The magnetic order is undecided, since the lowest states are too close to rank with confidence."]}, "run_times": {"this_property": ["r²SCAN+rVV10 single point with electric field gradients, 2 runs (11 atoms, spin-polarised): 3.4 min (245 k-points) and 7.6 min (448 k-points) on 16 vCPUs (Intel Xeon)."]}}